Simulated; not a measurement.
{"formula": "LiBaNpO5", "space_group": "C2/c", "property": "refractive index and optical absorption", "method": {"name": "r²SCAN by independent particles, moved to HSE06's gap, without excitons, local fields, phonons or spin–orbit coupling", "program": "dft", "known_error": "In our tests on 54 crystals with direct gaps over 1.2 eV, it missed the refractive index measured below the gap by 3% on average, while Abbe numbers were about a quarter too high, and absorption near the edge was often only half the measured."}, "notes": ["The onsets share the error of HSE06's gap. In our three tests on gaps that end in an empty f level, HSE06 without spin–orbit coupling lay 0 to 1.1 eV above the measured optical gap.", "Coordinates of k are in the reciprocal axes of the conventional cell.", "The remaining notes are on the crystal's structure and ground state.", "Where empty 5f levels set the gap, that in r²SCAN can be far narrower than a hybrid functional's, and we haven't tested it against measurement.", "With spin–orbit coupling a gap in r²SCAN is usually too narrow, so it needn't be nearer the real one than the gap without."], "caution": "Some of these results are doubtful; see the notes after them.", "values": {"refractive_index_at_long_wavelengths": 1.99, "electronic_permittivity": 3.95, "refractive_index_at_589_nm": 2.06, "refractive_index_at_589_nm_by_polarisation": {"at 23° from c": 2.02, "along b": 2.06, "at 46° from a": 2.09}, "birefringence_at_long_wavelengths": 0.079, "birefringence_at_589_nm": 0.066, "abbe_number": 19, "onset_of_direct_absorption_at_1_per_μm_eV": 3.41, "onset_above_band_gap_eV": 0.37, "onset_of_direct_absorption_at_10_per_μm_eV": 4.09, "direct_absorption_at_589_nm_per_μm": 0, "efficiency_of_an_ideal_solar_cell_0.5_μm_thick_by_direct_absorption_percent": 1.4}, "structure": {"cell": {"a": 7.135, "b": 9.743, "c": 8.055, "beta": 113.21}, "sites": [["Li", "4e", 0, 0.306, 0.25], ["Ba", "4e", 0, 0.6673, 0.25], ["Np", "4a", 0, 0, 0], ["O", "4e", 0, 0.9324, 0.25], ["O", "8f", 0.0866, 0.1881, 0.0878], ["O", "8f", 0.2165, 0.4447, 0.4136]], "relaxed_in": "r²SCAN", "starting_structure": "a calculated one from the Alexandria database"}, "ground_state": {"method": "r²SCAN", "program": "dft", "energy_above_hull_meV_per_atom": 49, "magnetic_order": "none"}, "notes_on_the_results": {"notes": ["Every transition is moved up by 1.77 eV, which makes the least direct gap 3.04 eV, as in HSE06. That is also its band gap.", "The transition across r²SCAN's least direct gap, at the zone-boundary point k = (0, 1, 0), is forbidden or nearly so: its Kane energy 2|p|²/m is under 0.01 eV. No transition at that point up to 3.0 eV higher has a mean Kane energy of 1 eV.", "Direct absorption that is under 1 per μm, but can still matter in a thick piece, begins at the least direct gap of 3.04 eV.", "Some polarisation reaches 1 per μm at 3.35 eV, and at 4.01 eV all of them do, a spread of 0.67 eV. The first polarisation lies nearly perpendicular to the ab plane and the last at 35° from a, 59° apart. In between, the strongest absorption falls back to 0.78 per μm, at 3.76 eV.", "Up to 10 eV, the mean ε₂, smoothed by 0.1 eV, has 6 peaks, of which the lowest in energy and the most prominent are 3.4 at 4.3 eV, 4.5 at 4.7 eV, 5.6 at 8.2 eV and 4.2 at 9.5 eV.", "Sunlight (AM1.5G) offers 1.7 mA/cm² above the band gap of 3.04 eV, of which a film 500 nm thick on a mirror, with no reflection at its front, absorbs 0.6. With only the radiative loss of a perfect absorber with that gap, a film's efficiency would be 1.4%. That is as uncertain as the absorption near the edge.", "The shift exceeds the gap that it corrects, so the strength of the absorption near the edge is uncertain. With an empty 5f shell, the real absorption can begin far under HSE06's gap. UO₃'s begins about 1 eV under it (Wei et al., Chem. Sci. 16, 6744, 2025), and uranyl salts absorb from 2.5 eV (Skrodzki et al., Sci. Rep. 8, 11629, 2018), though our HSE06 gives UO₂F₂ a gap of 5.0 eV. If p, d or f levels of Np form a band edge, spin–orbit coupling mixes them, which can brighten a weak or forbidden transition, though not one that parity forbids, and can shrink the spread between polarisations. r²SCAN misplaces the f levels of Np, so the transitions from or to them are unreliable.", "Spin–orbit coupling, which is left out, narrows the least direct gap by 0.42 eV, and may move the onsets by as much. The Abbe number would be lower, with the edge so near to blue light. A solar cell's efficiency could be far from this one."]}, "run_times": {"this_property": ["HSE06 single point with band energies (16 atoms, 63 k-points, bands at 6 k-points): 7.5 min on 16 vCPUs (Intel Xeon).", "r²SCAN single point with independent-particle optics, 2 runs (16 atoms, 63 k-points): 33 s (1 k-point for the optics, 56 empty bands) and 9.5 min (87 empty bands, k·p interpolation between the k-points) on 4 vCPUs (Intel Xeon).", "Together these used 2.7 vCPU-hours."]}}